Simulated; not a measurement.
{"material": "perovskite BaTiO₃ with 2 K for Ba and 1 O vacancy in 8 formula units, in the lowest arrangement found, stress-free", "wanted": "its permittivity, soft modes and gap, as a capacitor's dielectric", "series": ["perovskite ATiO₃ with 2 K for A and 1 O vacancy in 8 formula units, in the lowest arrangement found, stress-free: A changes", "perovskite BaTiO₃ with 2 M for Ba and 1 O vacancy in 8 formula units, in the lowest arrangement found, stress-free: M changes", "perovskite BaMO₃ with 2 K for Ba and 1 O vacancy in 8 formula units, in the lowest arrangement found, stress-free: M changes"], "method": "Plane-wave PAW DFT in VASP 6.6.1 (a patched build, r10), at 0 K and without spin, in a neutral periodic cell, Ba₆K₂Ti₈O₂₃. It has a cutoff of 600 eV, mostly the GW potentials, a correction for Pulay stress, and 8 k-points, moved a quarter of a step off Γ. The learned potential PET-MAD relaxed all 7 distinct arrangements of the added and missing atoms. It then searched for distortions from 188 shaken starts, and PBEsol relaxed its lowest 6 minima and went on from the lowest. The arrangements had two searches, of which the second and longer favoured symmetric ones, and replaced the first only if PBEsol put it 3 meV per formula unit lower. As the cell repeats, its added K atoms form endless rows of sites under 4 Å apart. Each functional relaxed the atoms and the lattice itself, and went on downhill wherever a vibration at Γ was unstable, alone or with a strain, whose stiffness was taken from the learned potential. So only distortions with this cell's period were tried. Force constants are by central differences: along all 114 directions in PBEsol, and along the soft and polar ones (13 in r²SCAN+rVV10 and 17 in the LDA) in the others, with PBEsol's between the rest. Optical permittivities and Born charges are by perturbation theory, which VASP doesn't have for meta-GGAs. So each permittivity that is labelled r²SCAN+rVV10 has that functional's structure and forces, but PBEsol's optical part and Born charges on that structure. For fields of 1 MV/cm, the atoms are relaxed at fixed strain under the field's forces on their zero-field Born charges, with the symmetry that the field leaves. Gaps are on a finer mesh through Γ. A hybrid's is for the r²SCAN+rVV10 structure, as PBEsol's gap there plus the hybrid's change from it on a coarse mesh. The dielectric-dependent hybrid is PBE0 with its share of exact exchange set to 1 over PBEsol's mean optical permittivity there.", "definitions": "Permittivities are relative and at fixed strain, for one domain with classical ions at 0 K, and have no part from moving walls, hopping defects or carriers. a, b and c are the conventional axes of the ideal perovskite structure, as this cell deforms them. Where it shears them, values along a, b and c are along the three perpendicular directions that lie nearest to them. A mean is a third of the trace. A numerical range is for every force constant being 0.1 eV/Å² stiffer or softer, and a permittivity is given as over a value where a direction that carries a dipole is too flat to resolve. The permittivity between two fields is the change in electric displacement over the change in field, each applied to the relaxed cell. An axis's soft mode is the lowest transverse vibration that gives at least a tenth of the ions' permittivity along it, or else the one that gives most. Where several give about a tenth, a slight change in the forces can change which that is. A negative frequency is an imaginary one. A polar distortion is one that allows a polarisation which the ions on their ideal sites wouldn't, and may be only a dopant's off-centring. Shifts are from the nearest ideal sites, less the anions' mean shift. Their polarisation has no part from the electrons, and includes that of the atoms that move around a dopant or vacancy, which isn't ferroelectricity. Space groups hold within 0.012 Å, and coordinations are Hoppe's effective ones. A cell's framework is the bonds of the cations on Ti's sites, up to 1.3 times each one's mean length. The cell counts as its phase while it keeps most of the ideal framework's bonds, gains few others, and keeps roughly its shape, so it may be tilted, distorted, or rebuilt around a dopant.", "known_errors": ["Against measurements, where the first method is judged by marks that were set beforehand. In these checks alone, a cell with any polar distortion counts as having a 1/ε of 0, since none of the measured crystals is ferroelectric.", "1/ε of titanates and KTaO₃ at room temperature, in r²SCAN+rVV10, PBEsol and the LDA: 5 values are off by a mean 46%, 61% and 32%, or with signs −43%, −61% and −12% (mark 20%). That misses. Scored again afterwards, with each polar cell's own permittivity: 5 values are off by a mean 36%, 42% and 32%, or with signs −33%, −41% and −12%.", "1/ε of rutile, titanates and BaZrO₃ under 50 K, in r²SCAN+rVV10, PBEsol and the LDA: 6 values are off by a mean 32%, 49% and 31%, or with signs −27%, −49% and −2.7% (mark 20%). That misses.", "1/ε between undoped oxides or their axes, in r²SCAN+rVV10, PBEsol and the LDA: 20 changes are off by 23%, 24% and 26% of their mean size (mark 50%); the sign is right in 20, 20 and 20 of 20 (mark 80%). That passes. Scored again afterwards, with each polar cell's own permittivity: 20 changes are off by 24%, 26% and 26% of their mean size; the sign is right in 20, 19 and 20 of 20.", "1/ε with doping or alloying, in rutile, perovskites and MgO, where Al in rutile has only a sign, in r²SCAN+rVV10, PBEsol and the LDA: 7 changes are off by 132%, 122% and 136% of their mean size (mark 50%); the sign is right in 8, 5 and 7 of 10 (mark 80%). That misses. Scored again afterwards, with each polar cell's own permittivity: 7 changes are off by 62%, 72% and 63% of their mean size; the sign is right in 8, 6 and 7 of 10.", "Whether a crystal, alloy or strained film is ferroelectric when cold, in r²SCAN+rVV10, PBEsol and the LDA: it's right in 17, 15 and 17 of 19 (mark 80%). That passes.", "SrTiO₃'s permittivity between ±1 MV/cm at room temperature, from a fit that is probably extrapolated, and which of two directions in rutile a field lowers more, in r²SCAN+rVV10, PBEsol and the LDA: 1 value is off by 39%, 54% and 17%, or with signs 39%, 54% and 17% (mark 30%); the sign is right in 1, 1 and 1 of 1 (mark 100%). That misses.", "Undoped oxides' soft modes at room temperature, in r²SCAN+rVV10, PBEsol and the LDA: 11 values are off by a mean 17%, 27% and 15%, or with signs −14%, −27% and −9% (mark 15%). That misses.", "Undoped oxides' lattice constants at room temperature, in r²SCAN+rVV10, PBEsol and the LDA: 12 values are off by a mean 0.2%, 0.3% and 1.2%, or with signs −0.2%, −0.3% and −1.2% (mark 0.5%). That passes.", "Undoped oxides' optical permittivity, which for the first method is PBEsol's on its structure, in r²SCAN+rVV10, PBEsol and the LDA: 7 values are off by a mean 15%, 16% and 15%, or with signs 15%, 16% and 15% (mark 10%). That misses.", "Undoped oxides' gaps, mostly optical ones, in HSE06, the dielectric-dependent hybrid, r²SCAN+rVV10, PBEsol and the LDA: 18 values are off by a mean 8%, 6%, 29%, 42% and 40%, or with signs −2.6%, 3.0%, −29%, −42% and −40% (mark 10%); 11 changes are off by 38%, 20%, 38%, 48% and 43% of their mean size (mark 50%); the sign is right in 10, 11, 10, 9 and 10 of 11 (mark 80%). That passes.", "A ferroelectric cell's permittivity is that of one frozen domain. So a dopant or strain that makes it more polar can lower it here, and yet raise it at room temperature, by bringing the Curie point nearer. No such permittivity has a check against measurements.", "A finer k-mesh moved a soft mode's force constant by up to 0.1 eV/Å² in rutile, anatase and SrTiO₃, which is about 3% of a permittivity of 100, and 30% of one of 1,000. Equivalent axes can differ by as much. Four cases were repeated whole on finer meshes, which moved their gaps by under 1%.", "In the first 63 repeats in Quantum ESPRESSO, with other potentials, PBEsol's 1/ε differed by a median 3%. Soft crystals differed more: KTaO₃'s permittivity was about 330 here and 2,500 there, and BaO's 109 and 75.", "A doped cell is one arrangement, and not an average over them. So the arrangement, and the cell's shape, can decide the sign of a change, and of a trend with the share.", "The learned potential slightly favours polar forms. Of the first 135 cells that were searched again from another seed, two ended lower, by 1 and 4 meV per formula unit. "], "doubts": ["Some of these results are doubtful; see the notes after them."], "static_permittivity_along_a_b_c": {"r²SCAN+rVV10": [24.8, 50.4, 50.4], "PBEsol": [27.3, 55.5, 55.5], "LDA": [36.3, 78.9, 78.9]}, "mean_static_permittivity": {"r²SCAN+rVV10": 41.9, "PBEsol": 46.1, "LDA": 64.7}, "principal_static_permittivities": {"r²SCAN+rVV10": [20.9, 43.9, 60.7], "PBEsol": [23.4, 48.6, 66.4], "LDA": [31.6, 70.4, 92.0]}, "optical_permittivity_along_a_b_c": {"PBEsol on the r²SCAN+rVV10 structure": [5.32, 5.83, 5.83], "PBEsol": [5.36, 5.88, 5.88], "LDA": [5.62, 6.14, 6.14]}, "along c (the most polarisable axis in PBEsol)": {"static_permittivity's_numerical_range": {"r²SCAN+rVV10": [49.4, 51.4], "PBEsol": [54.3, 56.8], "LDA": [76.6, 81.4]}, "permittivity_between_fields_of_±1_MV_per_cm": {"r²SCAN+rVV10": 58.9, "PBEsol": 139, "LDA": 187}, "polarisation_gained_in_each_field_uC_per_cm2": {"r²SCAN+rVV10": [3.75, 6.5], "PBEsol": [4.07, 20.34], "LDA": [5.24, 27.67]}, "energy_stored_in_each_field_J_per_cm3": {"r²SCAN+rVV10": [1.78, 3.82], "PBEsol": [1.93, 14.84], "LDA": [2.39, 19.04]}}, "soft_mode_along_a_b_c_per_cm": {"r²SCAN+rVV10": [304, 182, 182], "PBEsol": [163, 172, 172], "LDA": [166, 161, 161]}, "its_share_of_the_ions'_permittivity": {"r²SCAN+rVV10": [0.17, 0.16, 0.16], "PBEsol": [0.11, 0.12, 0.12], "LDA": [0.12, 0.23, 0.23]}, "the_cell's_lowest_and_highest_optical_vibration_per_cm": {"PBEsol": [94, 850]}, "gap_eV": {"r²SCAN+rVV10": 2.61, "PBEsol": 2.22, "LDA": 2.07, "HSE06": 3.74, "dielectric-dependent hybrid": 3.84}, "dielectric-dependent_hybrid's_share_of_exact_exchange": 0.177, "space_group": {"r²SCAN+rVV10": "Cm, with a polar distortion", "PBEsol": "Cm, with a polar distortion", "LDA": "Cm, with a polar distortion"}, "a_b_c_A": {"r²SCAN+rVV10": [4.05, 3.968, 3.968], "PBEsol": [4.037, 3.956, 3.956], "LDA": [3.98, 3.916, 3.916]}, "angles_deg": {"r²SCAN+rVV10": [89.9, 90.2, 90.2], "PBEsol": [89.9, 90.2, 90.2], "LDA": [90.0, 90.1, 90.1]}, "volume_per_formula_unit_A3": {"r²SCAN+rVV10": 63.78, "PBEsol": 63.19, "LDA": 61.03}, "mean_polar_shift_of_Ti_along_a_b_c_A": {"r²SCAN+rVV10": [-0.114, 0.096, 0.096], "PBEsol": [-0.111, 0.093, 0.093], "LDA": [-0.088, 0.069, 0.069]}, "polarisation_of_the_ions'_shifts_by_formal_charges_uC_per_cm2": {"r²SCAN+rVV10": 22.4, "PBEsol": 22.1, "LDA": 17.6}, "mean_angle_at_the_anions_that_join_octahedra_deg": {"r²SCAN+rVV10": 170.0, "PBEsol": 170.0, "LDA": 171.3}, "what_explains_them_in_r²SCAN+rVV10": {"by_element": {"Ba": {"mean_bond_A": 2.811, "shortest_bond_A": 2.692, "coordination": 11.2, "largest_shift_A": 0.15, "mean_PBEsol_born_charge_along_a_b_c_e": [2.9, 2.7, 2.7]}, "K": {"mean_bond_A": 2.829, "shortest_bond_A": 2.755, "coordination": 11.4, "largest_shift_A": 0.07, "mean_PBEsol_born_charge_along_a_b_c_e": [1.22, 1.15, 1.15]}, "Ti": {"mean_bond_A": 1.926, "shortest_bond_A": 1.821, "coordination": 4.8, "largest_shift_A": 0.24, "mean_PBEsol_born_charge_along_a_b_c_e": [5.24, 6.36, 6.36]}, "O": {"largest_shift_A": 0.16, "mean_PBEsol_born_charge_along_a_b_c_e": [-2.69, -3.01, -3.01]}}, "framework's_bonds": {"ideal": 46, "lost": 0, "new": 0}, "cations_on_the_sites_beside_each_anion_vacancy": ["Ti Ti"], "valence_edge": {"over_the_mean_potential_at_the_oxygen_cores_eV": 122.3, "elements'_shares": {"O": 0.99}}, "conduction_edge": {"over_the_mean_potential_at_the_oxygen_cores_eV": 124.91, "elements'_shares": {"Ti": 0.81, "O": 0.15}}}, "changes": {"from": "perovskite BaTiO₃, stress-free", "1000 over the mean static permittivity": {"r²SCAN+rVV10": 3.4, "PBEsol": 3.8, "LDA": 4.3, "methods_agree_on_the_sign": "yes"}, "the permittivity between fields of ±1 MV/cm along the most polarisable axis": {"r²SCAN+rVV10": 5.5, "PBEsol": 72.6, "LDA": -72.0, "methods_agree_on_the_sign": "no"}, "the gap, in eV": {"r²SCAN+rVV10": -0.14, "PBEsol": -0.1, "LDA": -0.06, "HSE06": -0.13, "dielectric-dependent hybrid": -0.04, "methods_agree_on_the_sign": "yes"}}, "r²SCAN+rVV10_structure": {"cell_A": [[8.1, -0.013, -0.013], [-0.012, 7.937, 0.006], [-0.013, 0.006, 7.937]], "fractional_positions": {"Ba": "0.9968 0.9971 0.0104; 0.9980 0.5084 0.0084; 0.9968 0.5104 0.4971; 0.4967 0.9965 0.0093; 0.4980 0.5065 0.0065; 0.4967 0.5093 0.4965", "K": "0.9955 0.9977 0.4977; 0.4953 0.9962 0.4962", "Ti": "0.2395 0.2523 0.2666; 0.2257 0.2521 0.7521; 0.2397 0.7623 0.2623; 0.2395 0.7666 0.7523; 0.7324 0.2519 0.2663; 0.7742 0.2520 0.7520; 0.7404 0.7626 0.2626; 0.7324 0.7663 0.7519", "O": "0.2641 0.2449 0.9837; 0.0126 0.2483 0.2486; 0.2535 0.9961 0.2444; 0.2620 0.2479 0.5026; 0.0002 0.2511 0.7511; 0.2620 0.0026 0.7479; 0.2537 0.7483 0.9925; 0.0089 0.7480 0.2480; 0.2537 0.4925 0.2483; 0.2535 0.7444 0.4961; 0.0126 0.7486 0.7483; 0.2641 0.4837 0.7449; 0.7387 0.2447 0.9839; 0.5082 0.2491 0.2482; 0.7540 0.9970 0.2448; 0.7393 0.2478 0.5031; 0.7393 0.0031 0.7478; 0.7554 0.7486 0.9913; 0.5105 0.7472 0.2472; 0.7554 0.4913 0.2486; 0.7540 0.7448 0.4970; 0.5082 0.7482 0.7491; 0.7387 0.4839 0.7447"}}, "notes_on_the_results": {"doubts": ["In PBEsol and the LDA a field of 1 MV/cm polarises it over 50% more than its static permittivity would, so it's probably driven into or near another form, and may not come back.", "In r²SCAN+rVV10, PBEsol and the LDA the cell is polar, so its permittivity may be a frozen ferroelectric's, and far from that at room temperature."]}, "run_times": ["a search with the learned potential PET-MAD (39 atoms): 286 s on 16 vCPUs (Intel Xeon).", "a search with the learned potential PET-MAD (39 atoms): 488 s on 32 vCPUs (AMD EPYC).", "PBEsol relaxation in VASP, 7 runs (39 atoms): 356 to 789 s each on 32 vCPUs (AMD EPYC, Intel Xeon).", "PBEsol forces on displaced atoms in VASP, 7 runs (39 atoms): 1,421 to 2,428 s each on 32 vCPUs (AMD EPYC, Intel Xeon).", "r²SCAN+rVV10 relaxation in VASP (39 atoms): 1,167 s on 32 vCPUs (AMD EPYC).", "PBEsol permittivity and Born charges by perturbation theory in VASP, 2 runs (39 atoms): 1,411 to 2,022 s each on 32 vCPUs (AMD EPYC, Intel Xeon).", "r²SCAN+rVV10 forces on displaced atoms in VASP, 5 runs (39 atoms): 980 to 2,530 s each on 32 vCPUs (AMD EPYC, Intel Xeon).", "r²SCAN+rVV10 relaxation under constant forces in VASP, 3 runs (39 atoms): 1,355 to 1,635 s each on 32 vCPUs (AMD EPYC, Intel Xeon).", "r²SCAN+rVV10 levels on a fine mesh in VASP (39 atoms): 608 s on 32 vCPUs (Intel Xeon).", "PBEsol relaxation under constant forces in VASP, 3 runs (39 atoms): 480 to 1,252 s each on 32 vCPUs (AMD EPYC, Intel Xeon).", "PBEsol levels on a fine mesh in VASP, 2 runs (39 atoms): 353 to 592 s each on 32 vCPUs (AMD EPYC, Intel Xeon).", "LDA relaxation in VASP (39 atoms): 541 s on 32 vCPUs (AMD EPYC).", "LDA forces on displaced atoms in VASP, 5 runs (39 atoms): 203 to 1,209 s each on 32 vCPUs (AMD EPYC, Intel Xeon).", "LDA permittivity and Born charges by perturbation theory in VASP (39 atoms): 2,138 s on 32 vCPUs (Intel Xeon).", "LDA relaxation under constant forces in VASP, 3 runs (39 atoms): 346 to 1,283 s each on 32 vCPUs (AMD EPYC).", "LDA levels on a fine mesh in VASP (39 atoms): 669 s on 32 vCPUs (AMD EPYC).", "HSE06 single point in VASP (39 atoms): 966 s on 32 vCPUs (AMD EPYC).", "dielectric-dependent hybrid single point in VASP (39 atoms): 860 s on 32 vCPUs (AMD EPYC)."]}